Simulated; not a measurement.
{"formula": "HfZr3Fe8", "space_group": "R3m", "property": "magnetocrystalline anisotropy and orbital moments", "method": {"name": "r²SCAN with spin–orbit coupling, in the projected form, by second variation, summed by tetrahedra, without the spins' canting", "program": "dft", "known_error": "On 20 ferromagnetic metals in our tests, given their measured structures and orders, it had the measured easy direction for 16 and the anisotropy constant within a factor of two for 10, but another order can reverse its sign. r²SCAN has no unique form for spins that can tilt. On 60 random magnets with small cells, in the DFT code but with smearing, older PAW data and coarser k-meshes, the spin–orbit part in its multicollinear form, which we trust less, differed from the projected form's by a median of 21%, and had the other sign for 6."}, "notes": ["The anisotropy field is 2K/M, the magnetic hardness is √(K/μ₀M²), and the bound on the energy product is for a coercivity as large as that field.", "With so heavy an element, second variation can be a third off a self-consistent result.", "The anisotropy is for 0 K, and includes the dipolar energy. We haven't tested the orbital moments against measurements.", "An element's sites are numbered as they come in the structure.", "The remaining notes are on the crystal's structure and ground state.", "r²SCAN puts the magnetic metals Cr, Fe and Co too low in energy beside many of their compounds, so one that has been made can seem unstable, most of all where that element is among its competing phases.", "r²SCAN can give a metal moments that are too large, or that the real one lacks, and can choose the wrong order."], "values": {"anisotropy_constant_MJ_per_m3": 0.48, "anisotropy_energy_meV_per_magnetic_atom": 0.067, "easy_axis": "c", "direction_is_clear_of_the_k_point_error": true, "anisotropy_field_T": 1.3, "magnetic_hardness_parameter": 0.82, "bound_on_the_energy_product_kJ_per_m3": 177, "spin_magnetisation_T": 0.94, "orbital_moments_μB": {"spins along c": {"Hf": -0.031, "Zr1": -0.01, "Zr2": -0.02, "Zr3": -0.036, "Fe1": 0.054, "Fe2": 0.046, "Fe3": 0.043, "Fe4": 0.046}, "spins along a": {"Hf": -0.037, "Zr1": -0.022, "Zr2": -0.014, "Zr3": -0.023, "Fe1": 0.042, "Fe2": 0.045, "Fe3": 0.046, "Fe4": 0.047}}}, "structure": {"cell": {"a": 5.008, "c": 24.537}, "sites": [["Hf", "3a", 0, 0, 0], ["Zr", "3a", 0, 0, 0.1247], ["Zr", "3a", 0, 0, 0.4999], ["Zr", "3a", 0, 0, 0.6252], ["Fe", "3a", 0, 0, 0.3126], ["Fe", "3a", 0, 0, 0.8124], ["Fe", "9b", 0.1664, 0.8336, 0.8962], ["Fe", "9b", 0.1667, 0.8333, 0.3954]], "relaxed_in": "r²SCAN", "starting_structure": "a guess, made by putting other elements into another crystal's structure, and relaxing or resizing it with learned potentials"}, "ground_state": {"method": "r²SCAN", "program": "dft", "energy_above_hull_meV_per_atom": 1, "magnetic_order": "ferrimagnetic"}, "notes_on_the_results": {"notes": ["Spin–orbit coupling is added to the collinear state by second variation. In r²SCAN the spin moments within atomic spheres are Hf −0.61, Zr1 −0.71, Zr2 −0.71, Zr3 −0.70, Fe1 2.49, Fe2 2.52, Fe3 2.51, Fe4 2.50 μB. The magnetic atoms are taken to be those of Fe1, Fe2, Fe3 and Fe4.", "The easy axis is c. Spins at right angles to it, along a, cost 0.067 meV per magnetic atom more, so K = 0.48 MJ/m³, to within about 0.05 from the k-points and how they are summed.", "In meV per magnetic atom, the energy along a less that along c is made of +0.068 from spin–orbit coupling in second variation with smearing, −0.002 from removing the smearing and +0.000 from the dipolar fields between the atoms (without a sample's shape). Half the change in each element's spin–orbit energy is Hf +0.085, Zr −0.022, Fe −0.001. That splits what two elements cause together equally between them, and would add up to the first part if second order were exact.", "Orbital moments are means over a site's atoms, projected on orthogonalised (Löwdin) atomic orbitals, in second variation, and positive where parallel to the atom's spin.", "The dipolar part is summed over the spin density of the run without spin–orbit coupling. It leaves out each atom's field on itself, taking an atom to be all the points that lie nearest to it.", "In its projected form, r²SCAN sees the spin density only along the direction that is being tested, so a tilt of the spins away from that direction has no exchange field. Symmetry lets the spins cant when they lie along some of these directions. The projected form leaves out the energy of that canting, which can exceed the whole anisotropy, and reverse its sign.", "The finest k-mesh has 2,048 points. The directions' energies are summed on it by tetrahedra, which have no smearing but converge more slowly with the k-mesh. The density, the spin and orbital moments and the elements' shares have a Gaussian smearing of 0.1 eV. The PAW data and the cutoff, of 561 eV, are the defaults of the DFT code."]}, "run_times": {"this_property": ["r²SCAN single point (12 atoms, 256 k-points, spin-polarised): 82 s on 4 vCPUs (Intel Xeon).", "NumPy and SciPy, dipolar sum over the spin density: 9 s on 4 vCPUs (Intel Xeon).", "r²SCAN single point with force-theorem magnetic anisotropy, continued from the converged state (12 atoms, 256 k-points, 2,048-point k-mesh for the non-self-consistent bands, spin-polarised): 16 min on 4 vCPUs (Intel Xeon).", "Together these used 69 vCPU-minutes."]}}